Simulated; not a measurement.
{"formula": "Ti4GeSi3", "space_group": "P2_1/m", "property": "Bader charges", "method": {"name": "r²SCAN, with Bader's analysis of the density", "program": "our DFT code", "known_error": "In our tests on over 100 crystals, our DFT code's and VASP's mean charges of an element differed by 0.01 e in the median, and by about 0.3 e at most, in perchlorates, where our DFT code's match a calculation with all the electrons."}, "notes": ["Sites are numbered by element in the order of the structure's list, and are given only where an element's atoms differ by 0.05 e or more.", "A Bader charge is not an oxidation state: in a salt it's usually smaller, and in an alloy it also counts how the atoms share the space.", "Our own script averages the atoms' charges, and gives any maximum of the density on a bond between two like atoms of a non-metal or metalloid to those atoms.", "Electrons between the atoms, as in an electride, count as an atom's unless the density has a maximum there."], "values": {"mean_charges_e": {"Ti": 1.26, "Ge": -1.29, "Si": -1.24}, "charges_of_unlike_sites_e": {"Si1": -1.29, "Si2": -1.28, "Si3": -1.16}, "mean_basin_volumes_Å3": {"Ti": 10.8, "Ge": 20.0, "Si": 19.1}}, "structure": {"cell": {"a": 5.018, "b": 3.649, "c": 13.133, "beta": 90.07}, "sites": [["Ti", "2e", 0.1252, 0.25, 0.0842], ["Ti", "2e", 0.1288, 0.25, 0.5871], ["Ti", "2e", 0.3662, 0.25, 0.8399], ["Ti", "2e", 0.3715, 0.25, 0.3413], ["Ge", "2e", 0.847, 0.25, 0.7737], ["Si", "2e", 0.6423, 0.25, 0.0223], ["Si", "2e", 0.6446, 0.25, 0.5214], ["Si", "2e", 0.8465, 0.25, 0.2735]], "relaxed_in": "r²SCAN", "starting_structure": "an ordered model of a disordered alloy, made by putting other elements into a structure from the Materials Project or the Crystallography Open Database and relaxing it with the learned potential PET-OMat"}, "ground_state": {"method": "r²SCAN", "program": "our DFT code", "energy_above_hull_meV_per_atom": 14, "magnetic_order": "none"}, "run_times": {"this_property": ["Our DFT code, r²SCAN single point with Bader charges (16 atoms, 360 k-points): 19 s on 16 vCPUs (AMD EPYC)."]}}